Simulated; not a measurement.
{"formula": "Nd3NiAlS7", "space_group": "P6_3", "property": "surface energy and band edges", "of": {"face": "(0 0 0 1)", "terminations": ["S (out of 4 S), with Ni at 0.25 Å and 3 Nd at 1.35 Å beneath it as cut", "Al, with 3 S (out of 4 S) at 0.90 Å and 3 S at 2.11 Å beneath it as cut"]}, "method": {"name": "r²SCAN on a slab", "program": "our DFT code"}, "notes": ["The cut isn't flat, but goes round some atoms.", "The cut breaks 7.1 Nd–S (2.89 to 3.08 Å), 3.6 Ni–S (2.44 Å) and 2.4 Al–S (2.22 Å) bonds per nm², for the two new faces together.", "The slab's two sides differ, so its energy and stress are their means, and any pair of numbers is in the order of the terminations.", "The slab is bare and stoichiometric. A learned potential (PET-OMat) chose its cut and starting positions, from which r²SCAN relaxed it, with its middle held.", "The remaining notes are on the crystal's structure and ground state.", "Nd is calculated as trivalent, with its 4f electrons held in the core, so their moment and levels are left out. Its PAW file is pslibrary's, regenerated with an added f projector that was set by agreement with VASP.", "r²SCAN can choose the wrong magnetic order, or give one to a crystal that really has none."], "caution": "Some of these results are doubtful; see the notes after them.", "values": {"mean_surface_energy_J_per_m2": null, "ionisation_energy_eV": null, "electron_affinity_eV": null}, "structure": {"cell": {"a": 9.877, "c": 6.203}, "sites": [["Nd", "6c", 0.1538, 0.3759, 0], ["Ni", "2a", 0, 0, 0.3219], ["Al", "2b", "1/3", "2/3", 0.4237], ["S", "2b", "1/3", "2/3", 0.7821], ["S", "6c", 0.0952, 0.2264, 0.5834], ["S", "6c", 0.0943, 0.5709, 0.2787]], "relaxed_in": "r²SCAN", "starting_structure": "a calculated one from the Materials Project", "slab": {"atoms": 72, "thickness_A": 18.6, "surface_cell": {"a": 9.88, "b": 9.88, "gamma": 120.0}}}, "ground_state": {"method": "r²SCAN", "program": "our DFT code", "energy_above_hull_meV_per_atom": 0, "magnetic_order_without_4f_moments": "antiferromagnetic"}, "notes_on_the_results": {"notes": ["Those differ slightly, which adds to the error of any difference between the runs, and can by itself fail a check.", "The slab, or the cell that it's set against, may not have kept the crystal's state of spins and orbitals, since the slab has under a quarter of that cell's gap. So its figures are unreliable, and none is given as a value.", "The remaining notes are on the crystal's structure and ground state.", "Without a U, the gap in r²SCAN of a compound with moments on an open d shell can be several times too narrow."], "on_the_method": {"known_error": "None applies, since it gives no value."}}, "run_times": {"this_property": ["The learned potential PET-OMat, first guess at the structure, which DFT may not use (24 atoms): 9 s on 4 vCPUs (Intel Xeon).", "The learned potential PET-OMat, screening and relaxations of candidate slabs, 5 runs: from 64 s (at most 96 atoms, 1 face) to 10 min (at most 96 atoms, 13 faces) on 16 vCPUs (AMD EPYC), summing to 20 min.", "Our DFT code, r²SCAN relaxation in a fixed cell, 4 runs (spin-polarised, cell with vacuum): from 71 s (48 atoms, 6 k-points, 6 steps) to 3.8 min (72 atoms, 12 k-points, 6 steps) on 16 vCPUs (AMD EPYC), summing to 9.4 min.", "Our DFT code, r²SCAN single point, 23 runs (spin-polarised): from 15 s (24 atoms, 36 k-points) to 22 min (96 atoms, 30 k-points, cell with vacuum) on 16 vCPUs (AMD EPYC), summing to 88 min.", "Our DFT code, r²SCAN single point (120 atoms, 25 k-points, spin-polarised, cell with vacuum): 13 min on 32 vCPUs (AMD EPYC).", "Our DFT code, r²SCAN single point with band energies, 3 runs (spin-polarised): from 16 s (24 atoms, 36 k-points, bands at 1 k-point) to 4.3 min (72 atoms, 36 k-points, bands at 6 k-points, cell with vacuum) on 16 vCPUs (AMD EPYC), summing to 8.6 min.", "Our DFT code, HSE06 single point with band energies (24 atoms, 36 k-points, bands at 2 k-points, spin-polarised): 17 min on 16 vCPUs (AMD EPYC).", "Our DFT code, HSE06 single point, unfinished (48 atoms, 6 k-points, spin-polarised, cell with vacuum): 6.7 h on 16 vCPUs (AMD EPYC).", "Our DFT code, HSE06 single point, unfinished (48 atoms, 9 k-points, spin-polarised, cell with vacuum): 5.0 h on 32 vCPUs (AMD EPYC).", "Our DFT code, r²SCAN single point, 2 runs (72 atoms, spin-polarised, cell with vacuum): 6.6 min (9 k-points) and 18 min (36 k-points) on 16 vCPUs (AMD EPYC).", "Our DFT code, r²SCAN relaxation in a fixed cell, 2 runs (spin-polarised, cell with vacuum): 11 min (48 atoms, 4 k-points, 6 steps) and 30 min (72 atoms, 9 k-points, 9 steps) on 16 vCPUs (AMD EPYC).", "Together these used 329 vCPU-hours.", "These runs were for 8 cuts of its faces together."]}}